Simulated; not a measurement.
{"formula": "NpTi2O6", "space_group": "C2/m", "property": "magnetic ground state among collinear orders", "method": {"name": "r²SCAN", "program": "dft", "known_error": "On compounds of Ce, Yb and the actinides in our tests, it told rightly whether a magnet has a net moment or is an antiferromagnet in 29 of 41, and gave moments to 30 of 43 that have no magnetic order."}, "notes": ["The moments are spins alone, and a site's is that within a sphere whose radius is about 0.4 of its atom's shortest bond.", "The values with spin–orbit coupling rest on a further run, with no atom moved and the spins started along c. All the others leave it out. A small change in an actinide's spin doesn't show that the coupling matters little.", "A partly filled 5f shell has several states in r²SCAN, and a calculation can end in one that is up to 0.1 eV per atom above the lowest, with another gap and another ranking of the magnetic orders.", "The moments on neptunium are the spins alone, without the orbital moment, which opposes the spin and is usually as large or larger. The real moments on neptunium, and their order, may be quite different, or they may vanish.", "The fillings of the 5f orbitals in these states weren't compared, so some of the difference between them may not be a coupling of the spins.", "r²SCAN puts the filled 5f levels of neptunium too high and the empty ones too low, so the real gap may be much wider than r²SCAN's, as it was by 1.5 to 2 eV in our tests of three dioxides."], "caution": "Some of these results are doubtful; see the notes after them.", "structure": {"cell": {"a": 9.836, "b": 3.754, "c": 6.896, "beta": 118.96}, "sites": [["Np", "2a", 0, 0, 0], ["Ti", "4i", 0.1774, 0, 0.6118], ["O", "4i", 0.0227, 0, 0.6925], ["O", "4i", 0.2783, 0, 0.4024], ["O", "4i", 0.3485, 0, 0.8978]], "relaxed_in": "r²SCAN", "starting_structure": "a calculated one, made by putting other elements into a structure from the Materials Project or the Crystallography Open Database and relaxing it with the learned potential PET-OMat"}, "values": {"magnetic_order": "antiferromagnetic", "kind_of_order_is_decided_in_this_method": true, "net_moment_μB_per_formula_unit": 0.0, "site_moments_μB": {"Np": [2.6, -2.6]}, "with_spin_orbit": {"sizes_of_spin_moments_μB": {"Np": 2.47}}, "without_it_on_the_same_k_points": {"sizes_of_spin_moments_μB": {"Np": 2.6}}, "list_of_orders": [{"order": "the ground state's order (spins opposed in half of the Np–Np pairs at 3.75 Å, 1/4 at 5.25 Å and 1/4 at 6.55 Å)", "energy_meV_per_magnetic_atom": -170}, {"order": "parallel spins", "energy_meV_per_magnetic_atom": 0}, {"order": "spins opposed in none of the Np–Np pairs at 3.75 Å, all at 5.25 Å and all at 6.55 Å", "energy_meV_per_magnetic_atom": 0.1}, {"order": "spins opposed in none of the Np–Np pairs at 3.75 Å, none at 5.25 Å and all at 6.55 Å", "energy_meV_per_magnetic_atom": 0.1}, {"order": "spins opposed in all of the Np–Np pairs at 3.75 Å, half at 5.25 Å and half at 6.55 Å", "energy_meV_per_magnetic_atom": 13.5}]}, "ground_state": {"method": "r²SCAN", "program": "dft", "energy_above_hull_meV_per_atom": 0}, "notes_on_the_results": {"notes": ["By their coarse meshes of k-points, the list's energies can be several meV off.", "Learned potentials relaxed some other structures of this formula and put them higher, and DFT didn't calculate them, so one may still be lower.", "Spins are opposed in half of the Np–Np pairs at 3.75 Å and in 1/4 at 5.26 Å. The spins form (110) layers 3.4 Å apart, two up and two down.", "This is the lowest state found from nine collinear starts. The list's distances and energies, per Np, are from rougher runs with fewer k-points, on the structure relaxed from parallel spins. With the two compared states relaxed and with the full k-points, this state lies 174 meV per Np below parallel spins. The list leaves out further states, from +0.2 up."]}}